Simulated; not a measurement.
{"formula": "KSnMoF6", "space_group": "P3", "property": "Mössbauer parameters", "of": {"nucleus": "119Sn"}, "method": {"name": "r²SCAN", "program": "dft", "known_error": "In our tests its isomer shifts missed 27 measured ones by 0.12 mm/s on average, and its splittings were typically a quarter off, and too large for tin(II)."}, "notes": ["The parameters are for atoms at rest. Velocities are for the γ ray of 23.87 keV. They are calculated without the U, on the structure and in the magnetic order that r²SCAN+U gave. The splitting has the sign of eQVzz, for the excited level's tabulated quadrupole moment Q of −132 mb (Stone, IAEA, INDC(NDS)-0833, 2021).", "The hyperfine field rests on the calculated magnetic order, leaves out its orbital and dipolar parts, and isn't given as a value. At Sb in Pd₂MnSb it was 15% too large (Phys. Rev. C 13, OSTI 7362589).", "The isomer shift is against CaSnO₃ or SnO₂, from the density at the nucleus by a straight line that is fitted to the measured shifts of 27 sites. How well it ranks similar crystals hasn't been tested.", "Spin–orbit coupling is left out, which can move the gradients at and beside Sn. In our tests it moved some heavy elements' by next to nothing, and Bi's in Bi₂Se₃ by over half.", "The gradients are those of the magnetic state, whose order, uneven filling of the orbitals or slight distortion can give a site a gradient or an asymmetry that the structure's symmetry forbids.", "The remaining notes are on the crystal's structure and ground state.", "The gap in r²SCAN+U may be too narrow, but a U on Mo or W can also open a gap in a crystal that is really a metal.", "r²SCAN+U can choose the wrong magnetic order, or give one to a crystal that really has none."], "values": {"sites": {"Sn": {"isomer_shift_mm_per_s": 4.05, "quadrupole_splitting_mm_per_s": 1.09, "Vzz_1e21_V_per_m2": -13.1, "asymmetry": 0, "Vzz_axis": "along c", "contact_hyperfine_field_T": null}}}, "structure": {"cell": {"a": 6.018, "c": 4.458}, "sites": [["K", "1a", 0, 0, 0], ["Sn", "1b", "1/3", "2/3", 0.4632], ["Mo", "1c", "2/3", "1/3", 0.337], ["F", "3d", 0.0251, 0.5731, 0.1268], ["F", "3d", 0.3349, 0.0994, 0.5558]], "relaxed_in": "r²SCAN+U (U = 2.7 eV on Mo)", "starting_structure": "a calculated one from the Alexandria database"}, "ground_state": {"method": "r²SCAN+U", "program": "dft", "energy_above_hull_meV_per_atom": 30, "magnetic_order": "antiferromagnetic"}, "notes_on_the_results": {"notes": ["At Sn the calculation gives a contact hyperfine field of size 3.5 T.", "By Löwdin's projections, Sn's valence shell holds 1.83 s and 1.01 p electrons, of which the p orbital along the axis of Vzz holds 0.41 electrons, and the two across it 0.30 each on average. These counts move charge from anions to cations, so they compare only between sites with like neighbours, and to about 0.03 electron. In our tests an imbalance of under 0.2 electron followed the gradient poorly. In a few test crystals an s electron was worth about +3.6 mm/s of shift, and a p electron −0.4."]}, "run_times": {"this_property": ["r²SCAN single point (18 atoms, 36 k-points, spin-polarised): 19 s on 4 vCPUs (Intel Xeon).", "r²SCAN single point (18 atoms, 144 k-points, spin-polarised): 24 s on 16 vCPUs (Intel Xeon).", "r²SCAN single point with electric field gradients (18 atoms, 144 k-points, spin-polarised): 28 s on 16 vCPUs (Intel Xeon).", "r²SCAN single point (18 atoms, 144 k-points, spin-polarised): 57 s on 16 vCPUs (Intel Xeon).", "Together these used 30 vCPU-minutes."]}}